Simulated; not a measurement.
{"formula": "Sc11In9Ga4", "space_group": "Cmmm", "property": "relaxed structure and formation energy", "method": {"name": "r²SCAN", "program": "dft", "known_error": "On alloys and other crystals with few anions or none in our tests, it missed measured formation enthalpies by 0.05 eV per atom and volumes by 1.5% on average. Its competing phases and elements may have used any of our builds. Put on one zero, their energies agreed within 0.13 meV per atom in nine of ten, but about one magnetic run in fifty ended in another state."}, "notes": ["DFT took every step of the relaxation. No distortion of lower symmetry was looked for, except any that an order of spins or orbitals brings, so the crystal may be unstable against one.", "The hull is built from a list of measured and predicted phases of these elements, in the same method. Most of those were relaxed by a learned potential and then loosely by DFT, which in a few left the potential's cell as it was.", "In our tests the cohesive energies of 22 transition metals missed by 0.4 eV per atom on average, and a compound carries its elements' errors in proportion.", "The states at the Fermi level are averaged over about 0.1 eV.", "A label such as Sc1 counts that element's sites, in the structure's order.", "The formation energy is relative to hcp Sc (ferromagnetic in r²SCAN, unlike the real metal; the moments lower that metal by about 40 meV per Sc atom), tetragonal In and α-Ga.", "Our list of phases has no other structure of this formula, so none was compared.", "r²SCAN can give a metal moments that are too large, or that the real one lacks, and can choose the wrong order."], "values": {"formation_energy_eV_per_atom": -0.552, "energy_above_hull_meV_per_atom": 39, "cohesive_energy_eV_per_atom": 3.77, "band_gap_eV": 0.0, "states_at_fermi_level_per_eV_per_atom": 0.4, "unenhanced_sommerfeld_coefficient_mJ_per_K2_per_mol_of_atoms": 0.95, "density_g_per_cm3": 5.9, "volume_Å3_per_atom": 21.17, "magnetic_order": "antiferromagnetic", "kind_of_order_is_decided_in_this_method": true, "net_moment_μB_per_formula_unit": 0.0, "dimensions_of_bonding": 3, "is_polar": false, "nearest_neighbours_Å": {"Sc–Ga": 2.81, "In–Ga": 2.89, "Sc–In": 3.04}, "neighbours": {"Sc1": "8 In at 3.04 Å and 4 Sc (2 at 3.42 and 2 at 3.48 Å) [cuboctahedron]", "Sc2 and Sc4": "4 Ga at 2.81 to 2.82 Å, 6 In at 3.20 to 3.26 Å and 2 Sc at 3.42 Å", "Sc3": "8 In (4 at 3.16 and 4 at 3.20 Å) and 5 Sc (2 at 3.22, 2 at 3.42 and 1 at 3.48 Å)", "Sc5": "2 Ga at 2.82 Å, 6 In (2 at 3.04 and 4 at 3.09 Å) and 4 Sc (1 at 3.21, 1 at 3.22 and 2 at 3.42 Å)", "In1": "4 Ga at 3.06 Å, 8 Sc (4 at 3.20 and 4 at 3.23 Å) and 2 In at 3.42 Å", "In2": "1 Ga at 2.93 Å, 3 In (1 at 2.98 and 2 at 3.42 Å) and 8 Sc (4 at 3.09, 2 at 3.16 and 2 at 3.23 Å) [anticuboctahedron]", "In3": "1 Ga at 2.89 Å, 8 Sc (4 at 3.04, 2 at 3.20 and 2 at 3.26 Å) and 3 In (1 at 3.19 and 2 at 3.42 Å)", "Ga": "6 Sc (2 at 2.81 and 4 at 2.82 Å) and 3 In (1 at 2.89, 1 at 2.93 and 1 at 3.06 Å)"}, "shortest_distances_of_other_pairs_Å": {"Ga–Ga": 3.42}, "lowest_mixture_of_other_formulas": [{"formula": "ScIn", "space_group": "P4/mmm", "share_of_atoms": 0.583, "formation_energy_eV_per_atom": -0.556, "structure_is_from": "the Materials Project"}, {"formula": "Sc2InGa2", "space_group": "P4/mbm", "share_of_atoms": 0.417, "formation_energy_eV_per_atom": -0.64, "structure_is_from": "Alexandria"}], "energy_above_that_mixture_meV_per_atom": 39, "lower_form_from_a_second_start": {"space_group": "Cmmm", "cell": {"a": 12.772, "b": 19.437, "c": 4.158}, "sites": [["Sc", "2a", 0, 0, 0], ["Sc", "4g", 0.3017, 0, 0], ["Sc", "4i", 0, 0.1712, 0], ["Sc", "4i", 0, 0.3695, 0], ["Sc", "8p", 0.2431, 0.1676, 0], ["In", "2c", 0.5, 0, 0.5], ["In", "8q", 0.1189, 0.2584, 0.5], ["In", "8q", 0.1305, 0.0781, 0.5], ["Ga", "8q", 0.1518, 0.4004, 0.5]]}}, "structure": {"cell": {"a": 13.908, "b": 21.372, "c": 3.419}, "sites": [["Sc", "2a", 0, 0, 0], ["Sc", "4g", 0.3029, 0, 0], ["Sc", "4i", 0, 0.1629, 0], ["Sc", "4i", 0, 0.3733, 0], ["Sc", "8p", 0.2305, 0.176, 0], ["In", "2c", 0.5, 0, 0.5], ["In", "8q", 0.1072, 0.2659, 0.5], ["In", "8q", 0.1396, 0.0745, 0.5], ["Ga", "8q", 0.1563, 0.3992, 0.5]], "relaxed_in": "r²SCAN", "before_relaxation": {"source": "a calculated one from the Alexandria database", "space_group": "Cmmm", "cell": {"a": 14.08, "b": 21.416, "c": 3.411}, "sites": [["Sc", "2a", 0, 0, 0], ["Sc", "4g", 0.3011, 0, 0], ["Sc", "4i", 0, 0.1616, 0], ["Sc", "4i", 0, 0.3718, 0], ["Sc", "8p", 0.2334, 0.1762, 0], ["In", "2c", 0.5, 0, 0.5], ["In", "8q", 0.1072, 0.2639, 0.5], ["In", "8q", 0.1384, 0.0755, 0.5], ["Ga", "8q", 0.1551, 0.3991, 0.5]]}}, "notes_on_the_results": {"notes": ["Started from a learned potential's guess instead, DFT relaxes the crystal into another form, with space group Cmmm and 21.51 Å³ per atom, which is 9 meV per atom lower, and which the energy above the hull doesn't count. That form is antiferromagnetic, with moments of up to 0.41 μB within atomic spheres.", "Neighbours in that form: Sc1 has 8 In at 3.07 Å and 2 Sc at 3.33 Å. Sc2 and Sc4 have 4 Ga at 2.90 to 2.91 Å, 6 In at 3.28 to 3.38 Å and 4 Sc at 3.34 to 3.58 Å. Sc3 has 8 In (4 at 3.08 and 4 at 3.22 Å) and 3 Sc (2 at 3.11 and 1 at 3.33 Å). Sc5 has 2 Ga at 2.81 Å, 6 In (2 at 3.07, 2 at 3.08 and 2 at 3.16 Å) and 4 Sc at 3.11 to 3.36 Å [distorted cuboctahedron]. In1 has 4 Ga at 2.74 Å and 8 Sc at 3.28 Å [cuboctahedron]. In2 and In3 have 1 Ga at 2.79 to 2.81 Å, 3 In at 3.04 to 3.51 Å and 8 Sc at 3.07 to 3.38 Å [cuboctahedron]. Ga has 3 In (1 at 2.74, 1 at 2.79 and 1 at 2.81 Å) and 6 Sc (2 at 2.81, 2 at 2.90 and 2 at 2.91 Å). The shortest Ga–Ga distance is 3.87 Å.", "The other values and the later notes are of the crystal, and not of that form."]}, "run_times": {"relaxation_and_ground_state": ["The learned potential PET-MAD, first guess at the structure, which DFT may not use (24 atoms): 11 s on 4 vCPUs (AMD EPYC).", "r²SCAN single point, 3 runs (24 atoms): from 40 s (64 k-points, light settings) to 70 s (24 k-points, spin-polarised) on 4 vCPUs (Intel Xeon), summing to 2.8 min.", "r²SCAN single point, 40 runs: from 12 s (24 atoms, 81 k-points, light settings) to 4.0 min (96 atoms, 16 k-points, spin-polarised, light settings) on 16 vCPUs, summing to 52 min.", "r²SCAN relaxation, 5 runs (24 atoms, spin-polarised): from 56 s (40 k-points, 4 steps) to 2.6 min (180 k-points, 5 steps) on 16 vCPUs (Intel Xeon), summing to 9.7 min.", "r²SCAN single point with band energies (24 atoms, 192 k-points, bands at 106 k-points, spin-polarised): 3.6 min on 16 vCPUs (Intel Xeon).", "Together these used 18 vCPU-hours."]}}